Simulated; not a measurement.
{"formula": "Sr3Al2As4", "space_group": "C2/c", "property": "infrared spectrum", "method": {"name": "r²SCAN+rVV10, from the harmonic vibrations at Γ and the Born charges, with the response to a field in r²SCAN", "program": "dft", "known_error": "In our tests of r²SCAN on 200 measured infrared and Raman lines of 41 crystals, half of the frequencies were within 1.6% and nine in ten within 7%, soft ones worst, but no intensity was compared with a measurement."}, "notes": ["By symmetry, the optical modes are 13Ag + 14Bg, seen in Raman spectra alone; and 12Au + 12Bu, seen in infrared spectra alone.", "Only a few kinds of bond are examined in naming a mode's motion, so it may also stretch others.", "The lines are at their harmonic, transverse frequencies. Stability away from Γ wasn't calculated. Intensities are areas, averaged over directions and for a mole of the formula as it's written. A relative one has the largest as 100, and is null where symmetry forbids the line. Brackets give the direction of the field that is absorbed. Only the main shares of the kinetic energy are given.", "The remaining notes are on the crystal's structure and ground state.", "The gap in r²SCAN+rVV10 is typically 20 to 30% too narrow, by our tests."], "structure": {"cell": {"a": 13.5, "b": 10.442, "c": 6.806, "beta": 90.48}, "sites": [["Sr", "4e", 0, 0.0982, 0.25], ["Sr", "8f", 0.1221, 0.3704, 0.5381], ["Al", "8f", 0.205, 0.1234, 0.9189], ["As", "8f", 0.116, 0.3245, 0.0245], ["As", "8f", 0.159, 0.0822, 0.5741]], "relaxed_in": "r²SCAN+rVV10", "starting_structure": "a calculated one from the Materials Project"}, "values": {"infrared_active_lines": 24, "strongest_line_cm-1": 302, "its_intensity_km_per_mol": 647, "total_intensity_km_per_mol": 3060, "highest_polar_longitudinal_frequency_cm-1": 351, "lines": [{"frequency_cm-1": 58, "symmetry": "Ag", "relative_intensity": null, "raman_active": true, "kinetic_energy": "Sr 90%"}, {"frequency_cm-1": 69, "symmetry": "Au (∥ b)", "relative_intensity": 0, "raman_active": false, "kinetic_energy": "Sr 81%, As 18%"}, {"frequency_cm-1": 70, "symmetry": "Bu (⊥ b)", "relative_intensity": 16, "raman_active": false, "kinetic_energy": "Sr 71%, As 25%"}, {"frequency_cm-1": 74, "symmetry": "Bg", "relative_intensity": null, "raman_active": true, "kinetic_energy": "Sr 81%, As 18%"}, {"frequency_cm-1": 76, "symmetry": "Ag", "relative_intensity": null, "raman_active": true, "kinetic_energy": "Sr 55%, As 42%"}, {"frequency_cm-1": 85, "symmetry": "Bu (⊥ b)", "relative_intensity": 2, "raman_active": false, "kinetic_energy": "Sr 62%, As 33%"}, {"frequency_cm-1": 87, "symmetry": "Bg", "relative_intensity": null, "raman_active": true, "kinetic_energy": "Sr 67%, As 32%"}, {"frequency_cm-1": 87, "symmetry": "Au (∥ b)", "relative_intensity": 0, "raman_active": false, "kinetic_energy": "Sr 56%, As 41%"}, {"frequency_cm-1": 91, "symmetry": "Bg", "relative_intensity": null, "raman_active": true, "kinetic_energy": "As 59%, Sr 34%"}, {"frequency_cm-1": 96, "symmetry": "Ag", "relative_intensity": null, "raman_active": true, "kinetic_energy": "As 77%, Sr 16%"}, {"frequency_cm-1": 99, "symmetry": "Bg", "relative_intensity": null, "raman_active": true, "kinetic_energy": "As 51%, Sr 48%"}, {"frequency_cm-1": 102, "symmetry": "Au (∥ b)", "relative_intensity": 0, "raman_active": false, "kinetic_energy": "As 54%, Sr 42%"}, {"frequency_cm-1": 104, "symmetry": "Au (∥ b)", "relative_intensity": 0, "raman_active": false, "kinetic_energy": "As 52%, Sr 34%"}, {"frequency_cm-1": 108, "symmetry": "Ag", "relative_intensity": null, "raman_active": true, "kinetic_energy": "As 73%, Sr 17%"}, {"frequency_cm-1": 108, "symmetry": "Bu (⊥ b)", "relative_intensity": 6, "raman_active": false, "kinetic_energy": "Sr 77%, As 18%"}, {"frequency_cm-1": 112, "symmetry": "Bu (⊥ b)", "relative_intensity": 24, "raman_active": false, "kinetic_energy": "As 60%, Sr 39%"}, {"frequency_cm-1": 114, "symmetry": "Bg", "relative_intensity": null, "raman_active": true, "kinetic_energy": "Sr 66%, As 33%"}, {"frequency_cm-1": 119, "symmetry": "Ag", "relative_intensity": null, "raman_active": true, "kinetic_energy": "Sr 60%, As 34%"}, {"frequency_cm-1": 120, "symmetry": "Bg", "relative_intensity": null, "raman_active": true, "kinetic_energy": "Sr 80%, As 17%"}, {"frequency_cm-1": 123, "symmetry": "Ag", "relative_intensity": null, "raman_active": true, "kinetic_energy": "Sr 75%, As 19%"}, {"frequency_cm-1": 127, "symmetry": "Bu (⊥ b)", "relative_intensity": 18, "raman_active": false, "kinetic_energy": "As 72%, Sr 23%"}, {"frequency_cm-1": 130, "symmetry": "Au (∥ b)", "relative_intensity": 13, "raman_active": false, "kinetic_energy": "As 50%, Sr 42%"}, {"frequency_cm-1": 138, "symmetry": "Bg", "relative_intensity": null, "raman_active": true, "kinetic_energy": "As 86%"}, {"frequency_cm-1": 139, "symmetry": "Ag", "relative_intensity": null, "raman_active": true, "kinetic_energy": "As 49%, Sr 46%"}, {"frequency_cm-1": 141, "symmetry": "Bu (⊥ b)", "relative_intensity": 18, "raman_active": false, "kinetic_energy": "As 53%, Sr 38%"}, {"frequency_cm-1": 143, "symmetry": "Au (∥ b)", "relative_intensity": 17, "raman_active": false, "kinetic_energy": "Sr 65%, As 34%"}, {"frequency_cm-1": 150, "symmetry": "Bu (⊥ b)", "relative_intensity": 5, "raman_active": false, "kinetic_energy": "Sr 54%, As 44%"}, {"frequency_cm-1": 153, "symmetry": "Bg", "relative_intensity": null, "raman_active": true, "kinetic_energy": "As 51%, Sr 41%"}, {"frequency_cm-1": 158, "symmetry": "Au (∥ b)", "relative_intensity": 18, "raman_active": false, "kinetic_energy": "As 71%, Sr 29%"}, {"frequency_cm-1": 159, "symmetry": "Ag", "relative_intensity": null, "raman_active": true, "kinetic_energy": "As 79%"}, {"frequency_cm-1": 167, "symmetry": "Bg", "relative_intensity": null, "raman_active": true, "kinetic_energy": "As 61%, Sr 36%"}, {"frequency_cm-1": 168, "symmetry": "Au (∥ b)", "relative_intensity": 9, "raman_active": false, "kinetic_energy": "As 87%"}, {"frequency_cm-1": 170, "symmetry": "Bu (⊥ b)", "relative_intensity": 35, "raman_active": false, "kinetic_energy": "As 66%, Sr 28%"}, {"frequency_cm-1": 176, "symmetry": "Ag", "relative_intensity": null, "raman_active": true, "kinetic_energy": "As 72%, Sr 23%"}, {"frequency_cm-1": 182, "symmetry": "Bg", "relative_intensity": null, "raman_active": true, "kinetic_energy": "As 66%, Sr 29%"}, {"frequency_cm-1": 188, "symmetry": "Ag", "relative_intensity": null, "raman_active": true, "kinetic_energy": "As 94%"}, {"frequency_cm-1": 190, "symmetry": "Bu (⊥ b)", "relative_intensity": 6, "raman_active": false, "kinetic_energy": "As 81%, Sr 19%"}, {"frequency_cm-1": 192, "symmetry": "Au (∥ b)", "relative_intensity": 9, "raman_active": false, "kinetic_energy": "As 92%"}, {"frequency_cm-1": 204, "symmetry": "Bg", "relative_intensity": null, "raman_active": true, "kinetic_energy": "As 87%"}, {"frequency_cm-1": 264, "symmetry": "Ag", "relative_intensity": null, "raman_active": true, "kinetic_energy": "Al 84%", "motion": "stretches Al–As"}, {"frequency_cm-1": 269, "symmetry": "Bg", "relative_intensity": null, "raman_active": true, "kinetic_energy": "Al 86%", "motion": "stretches Al–As"}, {"frequency_cm-1": 302, "symmetry": "Au (∥ b)", "relative_intensity": 100, "raman_active": false, "kinetic_energy": "Al 73%, As 27%", "motion": "stretches Al–As"}, {"frequency_cm-1": 306, "symmetry": "Bu (⊥ b)", "relative_intensity": 55, "raman_active": false, "kinetic_energy": "Al 79%, As 19%", "motion": "stretches Al–As"}, {"frequency_cm-1": 308, "symmetry": "Ag", "relative_intensity": null, "raman_active": true, "kinetic_energy": "Al 72%, As 27%", "motion": "stretches Al–As"}, {"frequency_cm-1": 309, "symmetry": "Bu (⊥ b)", "relative_intensity": 15, "raman_active": false, "kinetic_energy": "Al 80%, As 18%", "motion": "stretches Al–As"}, {"frequency_cm-1": 313, "symmetry": "Au (∥ b)", "relative_intensity": 20, "raman_active": false, "kinetic_energy": "Al 90%", "motion": "stretches Al–As"}, {"frequency_cm-1": 321, "symmetry": "Bg", "relative_intensity": null, "raman_active": true, "kinetic_energy": "Al 88%", "motion": "stretches Al–As"}, {"frequency_cm-1": 328, "symmetry": "Bu (⊥ b)", "relative_intensity": 76, "raman_active": false, "kinetic_energy": "Al 84%", "motion": "stretches Al–As"}, {"frequency_cm-1": 336, "symmetry": "Au (∥ b)", "relative_intensity": 8, "raman_active": false, "kinetic_energy": "Al 84%", "motion": "stretches Al–As"}, {"frequency_cm-1": 344, "symmetry": "Bg", "relative_intensity": null, "raman_active": true, "kinetic_energy": "Al 83%, As 17%", "motion": "stretches Al–As"}, {"frequency_cm-1": 350, "symmetry": "Ag", "relative_intensity": null, "raman_active": true, "kinetic_energy": "Al 89%", "motion": "stretches Al–As"}]}, "ground_state": {"method": "r²SCAN+rVV10", "program": "dft", "energy_above_hull_meV_per_atom": 0, "magnetic_order": "none"}, "notes_on_the_results": {"notes": ["The Born charges, as means over directions and each element's atoms, are 2.45 for Sr, 2.16 for Al and −2.92 for As. A line's dipole needn't follow from the mean Born charges, since their principal values run from 1.74 to 3.09 for Sr, from 1.61 to 2.78 for Al and from −3.38 to −2.32 for As."]}, "run_times": {"this_property": ["r²SCAN+rVV10 finite-difference Γ-point phonons with their ground state (18 atoms, 50 k-points): 5.1 min on 16 vCPUs (AMD EPYC).", "r²SCAN DFPT permittivity and Born charges with their ground state (18 atoms, 50 k-points, further k-points of its own for the field's response): 3.0 min on 16 vCPUs (AMD EPYC).", "Together these used 2.1 vCPU-hours."]}}